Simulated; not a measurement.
{"material": "amorphous SiO₂/largely crystalline HfO₂ with an oxide layer of 50% Dy and 50% Li", "family": "dipole layers between amorphous silica and largely crystalline hafnia", "design": {"dopant": "Li", "codopant": "Dy", "share": 50}, "added_cations_1e14_per_cm2": {"Dy": 3.63, "Li": 3.63}, "method": "Learned potentials made this structure. NEP89 quenched the two films, and PET-MAD relaxed them, and then, with every mass set to 25 u, melted the middle of the stack at 5000 K, held it at 3200 K for 4.5 ps, cooled it to 1400 K in 9 ps and then to 100 K, and relaxed it. r²SCAN in our DFT code at 500 eV (PAW, Γ point, dipole correction) then relaxed it for up to 12 steps, towards 0.12 eV/Å. Atoms tagged 0 stayed where the potentials put them, and those tagged 2 moved as one body. The undoped stacks' and crystalline oxides' values were calculated beforehand in our DFT code, with the same PAW files. A threshold shift is the vacuum step of a blank, which is the same stack with a layer of HfO₂, less this stack's. The learned potential is poor for open 4f shells, so it melted Y in place of Dy, and only the DFT relaxation tells the two apart. There Dy is trivalent, with its 4f electrons held in the core, so their levels are left out of the gap.", "check_against_measurements": "This method missed its check: for six elements, differences between mean shifts were 0.32 V off, where 0.25 was allowed and predicting no change gives 0.44. That supports a large change's direction, and not its size. The other quantities are unchecked. Measured with Dy alone, in other stacks: about −0.25 V from a 1 nm cap, of which an unknown share reached the interface (Van Elshocht et al., Journal of Vacuum Science and Technology B 27, 209, 2009). No measured shift was compared for Li.", "limits": "There is no silicon channel, gate metal or fixed charge, and the layer was put at the interface by hand. The potentials have no explicit long-range electrostatics. PET-MAD's energies favour large dipoles more than r²SCAN's do, so it probably exaggerates differences between layers. The slab's free faces can set its gap. The melt's height is fixed by an assumed volume for each oxide, which the added thickness mostly repeats.", "note": "This is one small glass. Its step scatters from glass to glass by 0.6 to 1.2 V, depending on the layer, so only the mean of many is a prediction. A state's shares are as our DFT code divides it among the atoms, and another division would give other shares.", "caution": "Some of these results are doubtful; see the notes after them.", "zero_of_the_shifts": "The blank only adds HfO₂ to HfO₂, which should shift nothing, yet its vacuum step lies 0.26 ± 0.05 V from that of the stack with no layer, for an unknown cause. So the zero of these shifts is unsure by about that much, and those from the blank were mostly more negative than the measured ones.", "threshold_shift_of_all_cells_V": {"mean": -0.614, "standard_error": 0.071, "cells": 128, "mean_from_the_stack_with_no_layer": -0.349}, "r2SCAN": {"vacuum_step_hafnia_less_silica_eV": -1.525, "slab_gap_eV": 4.218, "highest_filled_state_shares": {"O": 0.92, "Si": 0.04, "Hf": 0.0, "Dy": 0.0, "Li": 0.04}, "lowest_empty_state_shares": {"O": 0.47, "Si": 0.01, "Hf": 0.46, "Dy": 0.04, "Li": 0.02}, "threshold_shift_V": -0.068, "largest_force_left_eV_per_angstrom": 0.116, "dopants": {"Dy": {"effective_coordination_number": 5.06, "oxygen_bond_angstrom": 2.24, "share_of_its_oxygens_on_Si": 0.42, "share_of_its_oxygens_on_Hf": 0.68}, "Li": {"effective_coordination_number": 2.71, "oxygen_bond_angstrom": 1.975, "share_of_its_oxygens_on_Si": 0.5, "share_of_its_oxygens_on_Hf": 0.5}}, "Si_O_Si_bridges": 42, "oxygens_on_one_Si": 12, "O_O_bonds": 0}, "structure_from_the_learned_potentials": {"cell_angstrom": [10.5, 10.5, 28.0], "elements": "O O O Si O O Si O O Si Si Si O O Si Si O Si O Si O Si Si Si O O Si O Si O O O Si Si O O Si O O Si O O Si O O O O O O O O O O Si O Si Si O O Si O O O O O O O O Si O O O O O O O Hf Hf Hf Hf Hf Hf O Hf O Hf O O O O Hf O Hf O O O Hf O O Hf O O O O O O Hf Hf O O O O Hf Hf O O O O O O O O O O Hf O O O O O Hf Hf Hf Hf O Hf O Hf O O O O O Hf Dy Dy O Li O O O O Dy O Li Dy Li O Li O", "tags": "1001000010000011101111011111001000101000010000101111001100011000011101012112222121111112122211222211221111112121212121112122212122112222121212211111111111111111", "positions_angstrom": [[8.8, 5.359, 14.872], [1.394, 6.51, 7.29], [8.62, 4.161, 5.032], [0.592, 6.46, 10.904], [8.257, 10.079, 8.572], [5.277, 7.773, 5.504], [3.845, 8.242, 6.072], [9.301, 0.424, 6.47], [5.325, 8.157, 10.088], [4.896, 7.31, 8.783], [1.675, 0.043, 8.658], [8.517, 4.153, 8.16], [9.757, 8.275, 7.204], [2.667, 0.768, 7.621], [8.468, 10.168, 10.196], [7.108, 2.453, 10.889], [5.792, 2.092, 11.796], [6.628, 7.547, 6.358], [4.207, 5.967, 9.382], [2.484, 0.322, 11.803], [4.098, 2.019, 9.761], [6.014, 7.228, 14.047], [4.367, 3.67, 6.075], [6.476, 7.944, 11.204], [3.439, 9.703, 12.436], [9.797, 5.58, 11.492], [8.285, 5.265, 11.016], [0.968, 7.508, 12.069], [2.022, 5.938, 5.907], [6.277, 7.185, 7.925], [7.41, 9.232, 11.0], [3.202, 4.806, 5.94], [3.911, 0.792, 6.61], [8.727, 9.536, 7.122], [6.524, 2.718, 9.388], [3.847, 7.892, 7.676], [9.266, 2.2, 16.785], [3.892, 2.138, 5.652], [4.679, 3.568, 7.664], [0.535, 7.675, 8.01], [0.061, 2.708, 6.201], [10.14, 2.492, 15.448], [7.195, 4.681, 5.703], [7.486, 8.92, 6.29], [1.434, 8.998, 8.254], [0.747, 5.16, 5.19], [1.061, 0.48, 12.55], [3.81, 9.864, 5.829], [0.107, 7.091, 9.473], [8.163, 1.229, 10.785], [5.865, 8.163, 12.704], [3.207, 1.759, 12.143], [7.202, 4.192, 7.24], [10.064, 4.243, 5.852], [6.148, 5.653, 13.946], [3.481, 5.551, 10.804], [5.148, 2.332, 8.593], [7.341, 6.294, 5.641], [0.371, 0.977, 8.457], [4.284, 2.55, 11.281], [2.166, 0.164, 10.201], [2.702, 7.331, 5.318], [9.688, 4.899, 7.303], [8.979, 2.593, 8.277], [5.714, 4.137, 5.225], [1.856, 5.459, 10.588], [3.837, 6.554, 11.964], [8.291, 5.028, 9.443], [9.943, 1.676, 7.325], [4.105, 4.121, 11.262], [5.21, 1.019, 7.606], [5.067, 2.89, 15.046], [9.748, 0.842, 22.968], [5.3, 7.332, 18.055], [10.278, 1.966, 18.08], [0.998, 3.236, 20.952], [2.751, 4.653, 21.433], [0.998, 1.99, 22.54], [8.004, 7.235, 22.543], [7.844, 10.011, 15.227], [6.25, 4.654, 21.432], [7.899, 4.869, 18.559], [2.37, 6.56, 15.433], [4.11, 6.576, 16.68], [9.821, 4.587, 19.272], [1.08, 0.395, 18.715], [6.039, 0.15, 14.646], [8.01, 8.484, 20.96], [8.364, 3.518, 17.122], [1.0, 5.763, 21.152], [9.751, 9.899, 21.446], [1.002, 8.485, 20.96], [1.066, 3.611, 18.694], [2.674, 9.823, 19.365], [9.754, 8.531, 22.922], [2.75, 8.533, 22.916], [8.0, 1.988, 22.538], [2.748, 3.286, 22.908], [2.848, 1.482, 15.519], [8.341, 6.841, 16.182], [9.749, 3.284, 22.913], [4.499, 0.515, 21.149], [8.338, 8.871, 16.851], [2.715, 7.594, 17.852], [4.35, 9.806, 16.951], [2.723, 4.622, 19.331], [4.455, 8.971, 18.69], [3.149, 3.468, 15.474], [4.502, 5.767, 21.145], [7.776, 3.794, 11.588], [6.247, 3.284, 22.904], [8.357, 6.847, 18.438], [2.748, 9.901, 21.442], [4.76, 0.974, 15.984], [2.755, 6.09, 22.961], [6.934, 5.535, 16.78], [8.002, 0.511, 21.154], [1.518, 4.031, 16.809], [9.789, 9.83, 19.308], [0.939, 10.047, 16.979], [2.749, 0.845, 22.964], [4.712, 7.558, 14.964], [0.997, 0.513, 21.155], [4.497, 3.241, 20.949], [6.249, 9.902, 21.441], [2.048, 4.07, 14.062], [6.251, 6.091, 22.96], [6.109, 4.406, 19.292], [8.005, 3.236, 20.952], [8.002, 5.764, 21.149], [8.112, 8.81, 18.834], [4.372, 3.424, 18.771], [4.498, 1.991, 22.534], [4.503, 7.237, 22.539], [9.75, 6.089, 22.965], [9.751, 4.65, 21.437], [9.36, 10.202, 14.119], [1.001, 7.236, 22.544], [6.332, 9.663, 19.264], [6.252, 8.533, 22.913], [10.348, 6.827, 16.44], [4.501, 8.489, 20.957], [6.247, 0.844, 22.962], [1.346, 8.103, 16.366], [0.406, 4.902, 15.138], [0.81, 0.596, 14.715], [2.346, 2.034, 18.756], [5.246, 10.131, 12.926], [9.923, 9.848, 10.66], [1.496, 8.996, 14.647], [8.193, 1.032, 16.51], [7.344, 7.926, 14.75], [2.81, 7.766, 13.321], [7.275, 6.524, 11.25], [10.447, 1.04, 11.084], [6.957, 4.093, 15.107], [10.444, 9.224, 12.335], [5.064, 1.988, 17.68], [1.619, 7.253, 19.555], [4.166, 4.604, 17.005]]}, "structure_after_r2SCAN": {"cell_angstrom": [10.5, 10.5, 28.0], "elements": "O O O Si O O Si O O Si Si Si O O Si Si O Si O Si O Si Si Si O O Si O Si O O O Si Si O O Si O O Si O O Si O O O O O O O O O O Si O Si Si O O Si O O O O O O O O Si O O O O O O O Hf Hf Hf Hf Hf Hf O Hf O Hf O O O O Hf O Hf O O O Hf O O Hf O O O O O O Hf Hf O O O O Hf Hf O O O O O O O O O O Hf O O O O O Hf Hf Hf Hf O Hf O Hf O O O O O Hf Dy Dy O Li O O O O Dy O Li Dy Li O Li O", "tags": "1001000010000011101111011111001000101000010000101111001100011000011101012112222121111112122211222211221111112121212121112122212122112222121212211111111111111111", "positions_angstrom": [[8.56, 5.429, 14.913], [1.394, 6.51, 7.29], [8.62, 4.161, 5.032], [0.539, 6.46, 10.897], [8.257, 10.079, 8.572], [5.277, 7.773, 5.504], [3.845, 8.242, 6.072], [9.301, 0.424, 6.47], [5.3, 8.214, 10.048], [4.896, 7.31, 8.783], [1.675, 0.043, 8.658], [8.517, 4.153, 8.16], [9.757, 8.275, 7.204], [2.667, 0.768, 7.621], [8.456, 10.192, 10.192], [7.088, 2.473, 10.886], [5.77, 2.126, 11.794], [6.628, 7.547, 6.358], [4.203, 5.985, 9.413], [2.389, 0.38, 11.818], [4.092, 2.039, 9.761], [5.851, 7.218, 13.923], [4.367, 3.67, 6.075], [6.442, 7.998, 11.168], [3.282, 9.714, 12.446], [9.742, 5.585, 11.486], [8.23, 5.297, 10.997], [0.858, 7.509, 12.076], [2.022, 5.938, 5.907], [6.277, 7.185, 7.925], [7.384, 9.278, 10.996], [3.202, 4.806, 5.94], [3.911, 0.792, 6.61], [8.727, 9.536, 7.122], [6.522, 2.724, 9.379], [3.847, 7.892, 7.676], [8.864, 2.29, 16.667], [3.892, 2.138, 5.652], [4.679, 3.568, 7.664], [0.535, 7.675, 8.01], [0.061, 2.708, 6.201], [9.736, 2.609, 15.342], [7.195, 4.681, 5.703], [7.486, 8.92, 6.29], [1.434, 8.998, 8.254], [0.747, 5.16, 5.19], [0.957, 0.613, 12.523], [3.81, 9.864, 5.829], [0.081, 7.093, 9.464], [8.153, 1.257, 10.781], [5.751, 8.221, 12.626], [3.202, 1.767, 12.152], [7.202, 4.192, 7.24], [10.064, 4.243, 5.852], [6.041, 5.662, 13.727], [3.435, 5.577, 10.82], [5.148, 2.332, 8.593], [7.341, 6.294, 5.641], [0.371, 0.977, 8.457], [4.258, 2.574, 11.28], [2.129, 0.2, 10.207], [2.702, 7.331, 5.318], [9.688, 4.899, 7.303], [8.979, 2.593, 8.277], [5.714, 4.137, 5.225], [1.811, 5.47, 10.586], [3.743, 6.594, 11.98], [8.267, 5.04, 9.429], [9.943, 1.676, 7.325], [4.055, 4.144, 11.276], [5.21, 1.019, 7.606], [4.781, 2.988, 15.028], [9.28, 0.914, 22.884], [5.036, 7.481, 18.001], [9.866, 2.054, 17.965], [0.53, 3.308, 20.868], [2.283, 4.725, 21.349], [0.53, 2.062, 22.456], [7.536, 7.307, 22.459], [7.558, 10.055, 15.112], [5.782, 4.726, 21.349], [7.437, 4.934, 18.462], [2.137, 6.66, 15.384], [3.905, 6.635, 16.635], [9.363, 4.65, 19.178], [0.621, 0.478, 18.642], [5.744, 0.196, 14.579], [7.542, 8.556, 20.876], [7.912, 3.558, 17.061], [0.532, 5.835, 21.069], [9.283, 9.971, 21.362], [0.534, 8.557, 20.876], [0.628, 3.706, 18.594], [2.213, 9.895, 19.272], [9.286, 8.603, 22.838], [2.282, 8.605, 22.832], [7.531, 2.06, 22.454], [2.28, 3.358, 22.824], [2.547, 1.569, 15.443], [8.062, 6.93, 16.166], [9.281, 3.356, 22.829], [4.031, 0.587, 21.065], [7.908, 8.97, 16.798], [2.463, 7.661, 17.802], [3.936, 9.863, 16.816], [2.267, 4.704, 19.256], [4.028, 9.078, 18.587], [2.845, 3.544, 15.421], [4.033, 5.839, 21.061], [7.722, 3.832, 11.578], [5.779, 3.356, 22.82], [7.972, 6.912, 18.352], [2.28, 9.973, 21.358], [4.453, 1.051, 15.898], [2.286, 6.162, 22.877], [6.541, 5.626, 16.643], [7.534, 0.583, 21.07], [1.146, 4.119, 16.716], [9.313, 9.914, 19.22], [0.57, 10.148, 16.892], [2.281, 0.917, 22.88], [4.55, 7.488, 14.865], [0.529, 0.585, 21.071], [4.029, 3.313, 20.866], [5.781, 9.974, 21.357], [1.795, 4.158, 13.988], [5.783, 6.163, 22.876], [5.652, 4.482, 19.211], [7.537, 3.308, 20.868], [7.534, 5.836, 21.065], [7.634, 8.878, 18.758], [3.918, 3.464, 18.716], [4.03, 2.063, 22.45], [4.035, 7.309, 22.455], [9.282, 6.161, 22.881], [9.283, 4.722, 21.354], [9.121, 10.24, 14.057], [0.533, 7.308, 22.46], [5.883, 9.792, 19.199], [5.784, 8.605, 22.829], [10.089, 7.042, 16.346], [4.032, 8.561, 20.873], [5.779, 0.916, 22.878], [1.135, 8.249, 16.292], [0.189, 5.119, 15.041], [0.513, 0.71, 14.66], [1.9, 2.123, 18.703], [5.059, 10.15, 12.877], [9.908, 9.864, 10.652], [1.299, 9.121, 14.568], [7.812, 1.106, 16.37], [7.145, 7.942, 14.663], [2.655, 7.8, 13.321], [7.237, 6.574, 11.202], [10.429, 1.08, 10.989], [6.731, 4.135, 14.996], [10.339, 9.245, 12.35], [4.623, 2.024, 17.642], [1.248, 7.347, 19.462], [3.79, 4.679, 16.99]]}, "notes_on_the_results": {"known_limit": "Where our DFT code holds a lanthanide's 4f shell in the core, it uses pslibrary's PAW files with an added f projector. That projector was set by agreement with VASP, so a repeat in VASP isn't wholly independent. "}, "run_times": ["melt and quench of 2 cells with the learned potential PET-MAD, 64 runs (160 atoms): 2,082 to 7,195 s each on 4 vCPUs (AMD EPYC, Intel Xeon).", "r²SCAN relaxation in our DFT code, 128 runs (160 atoms): 103 to 866 s each on 16 vCPUs (AMD EPYC, Intel Xeon).", "HSE06 single point in our DFT code, 4 runs (160 atoms): 633 to 886 s each on 16 vCPUs (AMD EPYC, Intel Xeon)."]}